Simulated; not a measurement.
{"formula": "Ti4Ir3Pd", "space_group": "Pmma", "property": "optical response and colour of a metal", "method": {"name": "r²SCAN", "program": "dft", "known_error": "In our tests on 21 metals, its reflectance near 633 nm missed the measured one by 4 percentage points in the median, but by 19 to 28 in copper, TiN and AuAl₂, and in an earlier test by 38 in VN."}, "notes": ["The spectrum is that of independent particles, without local fields or spin–orbit coupling. The free electrons' damping isn't calculated, but taken as 0.1 eV. The transitions between bands are smeared by 0.1 eV, and their lifetimes, which would smooth peaks and dips, are left out.", "A reflectance is a flat surface's at normal incidence, and the colour is that of its mirror reflection in daylight. They and ε are means over polarisations. The film is free-standing and has that mean ε, and the sunlight is AM1.5G. The sphere is far smaller than the wavelength, and a value for a range is a mean over photon energy. The dip is the lowest clear local minimum from 390 to 750 nm, and its place is only rough.", "The lowest plasmon is taken as the first energy at which ε₁ rises through zero with an ε₂ under 2, or under 5 if that zero is sharp. The strongest peak of energy loss can lie far higher. Over 8 eV ε₁ often grazes zero, so the plasmon can be many eV wide, and another zero could have counted. Its energy hasn't been tested against measurement."], "values": {"unscreened_plasma_energy_of_free_electrons_eV": 3.29, "least_unscreened_plasma_energy_over_polarisations_eV": 2.8, "polarisation_of_plasmon_and_onset": "along b", "lowest_plasmon_eV": 12.14, "interband_onset_eV": null, "reflectance_percent": {"450 nm": 50, "550 nm": 51, "633 nm": 55, "650 nm": 55}, "permittivity_at_633_nm": {"ε1": 1.9, "ε2": 23}, "dip_in_reflectance": {"wavelength_nm": 440, "reflectance_percent": 49}, "interband_ε2": {"0.5 eV": 94, "0.75 eV": 58, "1 eV": 40, "1.25 eV": 26, "1.5 eV": 24, "2 eV": 22, "3 eV": 20, "5 eV": 13}, "colour_CIELAB": {"L*": 77, "a*": 2, "b*": 2, "C*": 3}, "sunlight_absorbed_by_an_opaque_piece_percent": 42, "daylight_through_a_10_nm_film_percent": 22, "width_of_hyperbolic_range_eV": 0.0, "absorption_of_a_small_sphere_in_water_um2_per_um3": {"400 to 700 nm": 11, "700 to 1350 nm": 5.0}, "mean_interband_ε2_from_800_to_2500_nm": 44}, "structure": {"cell": {"a": 8.992, "b": 5.796, "c": 4.617}, "sites": [["Ti", "4g", 0, 0.2452, 0], ["Ti", "4k", 0.25, 0.2468, 0.4264], ["Ir", "2c", 0, 0, 0.5], ["Ir", "2e", 0.25, 0, 0.9058], ["Ir", "2f", 0.25, 0.5, 0.9237], ["Pd", "2d", 0, 0.5, 0.5]], "relaxed_in": "r²SCAN", "starting_structure": "a calculated one from the Alexandria database"}, "ground_state": {"method": "r²SCAN", "program": "dft", "energy_above_hull_meV_per_atom": 37, "magnetic_order": "none"}, "notes_on_the_results": {"notes": ["The free electrons' plasma energy is 3.29 eV (2.8 along a, 4.1 along b and 2.9 along c). The plasmon is given for light polarised along b, where the crystal conducts best. That polarisation's ε₁ first rises through zero at 1.16 eV, but with an ε₂ of 30 that is too damped to count as a plasmon. The lowest zero that is sharp, or has little loss, is the plasmon at 12.14 eV.", "For light polarised along b, the ε₂ of the transitions between bands is already over 1 at 0.3 eV, the lowest energy that is looked at, so no onset is given. A clear window, in which it stays under 1 just above the plasmon, is looked for only where the plasmon lies under 5 eV.", "At 633 nm, depending on the polarisation, it reflects 58% along a, 56% along b and 50% along c, a contrast of 8 points.", "The absorption of a small sphere of it in water has no strong, clear peak between 0.5 and 5 eV, but rises to 40 μm² per μm³ by 5 eV. The sphere's plasmon needs ε₁ near −3.5 and a small ε₂.", "From 3.18 eV to 3.85 eV, ε₁ is negative for one polarisation and positive for another, and that is the widest of several such stretches. But to count as hyperbolic it has to be larger in size than ε₂ in both, and no such range is 0.05 eV wide. Within that stretch it comes nearest at 3.46 eV, where ε is 2.0 + 21i along a, −2.7 + 21i along b and 3.0 + 23i along c."]}, "run_times": {"this_property": ["r²SCAN single point with independent-particle optics (16 atoms, 252 k-points, 126-point k-mesh for the optics, 274 bands, k·p interpolation between the k-points): 3.9 min on 4 vCPUs (AMD EPYC)."]}}